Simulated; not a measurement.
{"formula": "NpBr2Cl3", "space_group": "Imm2", "property": "magnetic ordering temperature, exchange couplings and magnons", "method": {"name": "r²SCAN+rVV10 fit to collinear orders' energies, with a classical Monte Carlo", "program": "The DFT code and UppASD 6.0.2", "known_error": "Our tests had too few crystals with such spins to give its error."}, "notes": ["The couplings are from the energies of collinear orders, with the relaxed crystal held. 14 runs were made, in cells of up to 24 atoms. The k-meshes have 10 to 30 points.", "The Curie–Weiss temperature is much rougher than an ordering temperature, and can have the wrong sign where couplings compete.", "With the same couplings, quantum spins S would have mean-field and Curie–Weiss temperatures (S + 1)/S times as large as these classical ones.", "The remaining notes are on the crystal's structure and ground state.", "A partly filled 5f shell has several states in r²SCAN, and a calculation can end in one that is up to 0.1 eV per atom above the lowest, with another gap and another ranking of the magnetic orders.", "The ground state's moments on neptunium are the spins alone, without the orbital moments that spin–orbit coupling brings. The real moments on neptunium, and their order, may be quite different, or they may vanish.", "r²SCAN puts the filled 5f levels of neptunium too high and the empty ones too low, so the real gap may be much wider than r²SCAN's, as it was by 1.5 to 2 eV in our tests of three dioxides.", "r²SCAN+rVV10 can choose the wrong magnetic order, or give one to a crystal that really has none."], "caution": "Some of these results are doubtful; see the notes after them.", "values": {"neel_temperature_K": null}, "structure": {"cell": {"a": 5.363, "b": 7.304, "c": 12.014}, "sites": [["Np", "2a", 0, 0, 0], ["Br", "4d", 0, 0.2516, 0.1551], ["Cl", "2b", 0, 0.5, 0.4973], ["Cl", "4d", 0, 0.242, 0.8579]], "relaxed_in": "r²SCAN+rVV10", "starting_structure": "a calculated one from the Alexandria database"}, "ground_state": {"method": "r²SCAN+rVV10", "program": "dft", "energy_above_hull_meV_per_atom": 138, "magnetic_order": "antiferromagnetic"}, "notes_on_the_results": {"notes": ["Because of the f moments of Np, none of the figures below is given as a value.", "They are fitted to E = −Σ J e·e over pairs of unit vectors, so a positive J favours parallel spins. There are 4 couplings, out to 9.1 Å, which take in those of longer bonds. Of the couplings, 1 is too small to tell from none, and taken as none. The fit misses the energies by 0.11 meV per spin, where those energies span 2.8 meV per spin. So large a misfit could hide weak couplings that matter, so the results are rough. The spins are Np 2.0 μB, by the orders' net moments. Spin–orbit coupling is left out, and the functional describes the f moments of Np badly, so what follows may be far from the truth.", "The chief couplings in meV, each with the first atom's number of such neighbours and how their spins lie: Np–Np −0.43 (2 at 5.36 Å, opposed), −0.83 (2 at 7.30 Å, opposed), +0.07 (8 at 7.52 Å, half opposed).", "All of one atom's couplings add up to: Np +2.52 meV. In such a sum each counts as positive where it favours this order. In the model, parallel spins lie 2.3 meV per spin above this order, with the structure held.", "In the model this order is stable against every small turn, so no spiral, canting or other order lies lower.", "In a classical Monte Carlo (UppASD) it orders at 4.0 K, against 9.8 K in mean field. In one direction its order has next to no stiffness, since its layers or chains are hardly coupled or since couplings cancel, and a lone layer or chain of such spins never quite orders. So the Monte Carlo's figure is only an estimate: the temperature at which the order spreads across the finite sample that was simulated, or across one of its layers. Whether and where the real crystal orders would depend on its anisotropy and on quantum fluctuations, which are left out. The Curie–Weiss temperature is −7.7 K for these classical spins.", "Magnons, by UppASD's linear spin-wave theory without anisotropy: their band is 2.8 meV wide, and long waves travel at 2.1 km/s in the fastest direction. The long waves' speed in the slowest direction couldn't be settled."]}, "run_times": {"this_property": ["r²SCAN+rVV10 single point, 8 runs (12 atoms, spin-polarised): from 2.8 min (24 k-points) to 17 min (30 k-points) on 4 vCPUs (Intel Xeon), summing to 72 min.", "r²SCAN+rVV10 single point, 6 runs (24 atoms, spin-polarised): from 2.1 min (10 k-points) to 15 min (12 k-points) on 16 vCPUs (Intel Xeon), summing to 49 min.", "UppASD, classical Heisenberg Monte Carlo temperature scan with the model's ground state and spin waves (2 spins and 12 couplings per cell, supercells of some thousands of spins): 27 s on 16 vCPUs (AMD EPYC).", "Together these used 18 vCPU-hours."]}}